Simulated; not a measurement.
{"step": "CN* → C* + N*", "face": "θ-CuAl₂(001)", "about": "Part of a network of reactions for the thermal atomic layer deposition of CuAl2 on itself. The slab was cut from the crystal at rev-vdW-DF2's lattice (a = 6.044, c = 4.870 Å), and is 7.1 Å thick, with its lowest 55% of atoms held and Al outermost. In rev-vdW-DF2 it had the lowest surface energy of 29 endings of 9 low-index faces that aren't polar, each in its smallest cell, at chemical potentials midway between those of the film's equilibria with its two neighbouring solids. In rev-vdW-DF2's tests of this slab with Cl, CO and an adatom, a finer k-mesh than the energies' moved an energy of adsorption by up to 0.07 eV (5.8%), a wider cell (where the site was the same) by 0.02 eV (1.8%), and more held layers by 0.10 eV (8.0%), where the percentages are of those energies' mean size. The film is taken to be this form of the crystal, though it may grow in another, or be amorphous.", "method": "Plane-wave PAW DFT in our DFT code. rev-vdW-DF2 made the structures and vibrations, from starts that learned potentials proposed, and r²SCAN+rVV10, optB88-vdW and RPBE are single points on those structures. optB88-vdW is close kin to rev-vdW-DF2, so their agreement shows little, and RPBE has no dispersion, so it binds large fragments too weakly. A star marks what is adsorbed. Each fragment is alone in its cell on a clean face, where a film that grows is crowded and rough. Energies are electronic, with no zero-point energy unless they say so. The slab is Al64Cu24, with its lowest 48 atoms held, in a cell of 1.46 nm² by 22.5 Å, with a dipole correction. Its k-mesh is 3×3 for structures and 3×3 for energies, which are extrapolated from a Gaussian smearing of 0.2 eV. Each energy had a search for lower electronic states. rev-vdW-DF2's also tested for a magnet, and the other methods have spin only where it found one. Wavenumbers are with the slab held still, so by the reduced mass the stretch of a bond to one of its atoms is too low, by up to about half where that atom is much the lighter. Reactants and products are each at their lowest found, and apart, from runs that aren't among those timed here. Atoms count as bonded within 1.22 times the sum of their covalent radii plus 0.1 Å, and hollows of different stacking aren't told apart.", "search": "The learned potential PET-MAD began 18 scans and 40 guesses with the bonds half made, and refined the lowest, which it also tried at 24 other places. Another learned potential climbed from 32 copies of the lowest tops. DFT tried 3 of the lowest paths, and a lower one may exist. Moves between sites and conformers are taken to be faster than the step. One calculator jumped between all these structures, which is the likely cause of any warning on its trajectory's energy.", "known_errors": ["Against 15 barriers of small molecules on Ru, Rh, Ir and NiAl, derived from measurements (three are those of functionals that match molecular beams, one of them RPBE), the mean absolute error was 0.41 eV (46% of the mean size) in rev-vdW-DF2, 0.50 (55%) in r²SCAN+rVV10, 0.35 (39%) in optB88-vdW and 0.16 (18%) in RPBE. On average rev-vdW-DF2 put the 7 from the gas 0.56 eV (77%) too low, the 5 splittings on the surface 0.29 eV (31%) too low and the 3 recombinations 0.28 eV (22%) too high. In rev-vdW-DF2, 29 differences between them of over 0.2 eV (0.87 on average) were 58% off, and 86% had the right sign. So rev-vdW-DF2 missed our pass mark (0.2 eV and 25%, with differences under 50% off and 85% right in sign). RPBE met it. Trends between faces are barely tested. No measured case had a halogen, a precursor or a large ligand, or was on Mo or a silicide.", "A random 162 steps were searched again on PET-MAD alone, about three times as hard and from another seed. In rev-vdW-DF2 its top was over 0.1 eV lower (about 14% of a typical barrier) in 24, and that much higher in 11. Only 10 of the lower ones were converged saddles that lead to the products, and those were at most 0.5 eV lower.", "As a test of the program alone, VASP made r²SCAN+rVV10 single points on the same structures for 1099 steps of smaller fragments without spin. Its barriers differed from our DFT code's by a mean 0.004 eV (0.6% of their mean size), and by at most 0.03."], "outcome": "The top is a saddle that was converged on DFT's forces, with a negative curvature along its mode. DFT relaxations from its two sides gave the structures before and after it. Those could stop at 0.05 eV/Å, so either may be a shelf and no true minimum.", "top_above_the_reactants_eV": {"rev-vdW-DF2": 1.42, "r²SCAN+rVV10": 1.66, "optB88-vdW": 1.41, "RPBE": 1.71, "range": "0.30 eV, 19% of their mean size (0.25 eV without RPBE)"}, "reaction_energy_eV": {"rev-vdW-DF2": -0.84, "r²SCAN+rVV10": -0.64, "optB88-vdW": -0.94, "RPBE": -0.79, "range": "0.30 eV, 37% of their mean size (0.30 eV without RPBE)", "signs": "agree"}, "rates": {"about": "By transition-state theory, at kT/h over the highest in free energy of the top and the two sides, with no tunnelling, diffusion or count of equivalent paths. Where two fragments meet, a constant is per site, and is to be multiplied by both coverages. The adsorbate's atoms vibrate harmonically on a rigid slab, with imaginary modes and those under 50 cm⁻¹ raised to that, which understates the entropy of what is loosely bound.", "°C": [200, 300, 400], "forward": {"rev-vdW-DF2_zero_point_change_to_the_top_eV": -0.07, "rev-vdW-DF2_prefactor_over_the_top_at_300_°C_per_s": "1.9e+12", "log10_rate_constant_per_s": {"rev-vdW-DF2": [-2.2, 0.4, 2.2], "r²SCAN+rVV10": [-4.6, -1.7, 0.4], "optB88-vdW": [-2.0, 0.5, 2.2], "RPBE": [-5.2, -2.2, 0.0], "range": [3.2, 2.7, 2.2], "range_without_RPBE": [2.6, 2.2, 1.8]}}, "backward": {"rev-vdW-DF2_zero_point_change_to_the_top_eV": -0.05, "rev-vdW-DF2_prefactor_over_the_top_at_300_°C_per_s": "1.3e+13", "log10_rate_constant_per_s": {"rev-vdW-DF2": [-10.5, -6.3, -3.4], "r²SCAN+rVV10": [-10.8, -6.6, -3.6], "optB88-vdW": [-11.4, -7.1, -4.0], "RPBE": [-13.1, -8.5, -5.2], "range": [2.6, 2.2, 1.8], "range_without_RPBE": [0.9, 0.8, 0.6]}}}, "in_rev-vdW-DF2": {"apart": {"CN*": "C to 1 Al; N to 1 Al", "C*": "C to 4 Al and 1 Cu", "N*": "N to 3 Al"}, "along_the_path": {"before": {"eV_against_the_top_on_the_structures_mesh": -0.85, "parting_C1–N2_Å": 1.41, "bonded": "C to 4 Al and 2 Cu; N to 2 Al"}, "top": {"eV_against_the_top_on_the_structures_mesh": 0.0, "parting_C1–N2_Å": 1.92, "bonded": "C to 4 Al and 1 Cu; N to 3 Al"}, "after": {"eV_against_the_top_on_the_structures_mesh": -1.92, "parting_C1–N2_Å": 2.88, "bonded": "C to 4 Al and 2 Cu; N to 3 Al"}}, "at_the_top": {"bonds_to_the_slab_Å": {"C1–Al(s)": [2.0, 2.09, 2.11, 2.12], "C1–Cu(s)": [2.11], "N2–Al(s)": [1.88, 1.89, 2.05]}, "bader_charge_e": -3.77, "bader_charges_e": {"C1": -1.93, "N2": -1.84}, "work_function_eV": {"clean": 4.06, "with_it": 4.1}, "d_band_centre_of_the_bonded_atoms_when_clean_eV": -3.8, "largest_move_of_a_slab_atom_Å": 0.82, "wavenumbers_cm-1": "328i 327 374 419 482 575", "structure_Å": "C1 0.00 0.00 -0.27; N2 0.90 -1.17 0.95; Al(s) -0.33 -0.21 -2.32; Cu(s) 0.61 1.92 -0.90; Al(s) -1.74 0.90 0.15; Al(s) -0.54 -2.02 0.08; Al(s) 2.01 0.22 0.33; Al(s) 2.18 -2.61 0.25"}}, "doubts": ["Some of these results are doubtful; see the notes after them."], "notes_on_the_results": {"doubts": ["CN* moves an atom of the slab by 0.77 Å, so it doesn't simply lie on the face as that was cut.", "The top moves distant atoms of the slab by up to 0.57 Å, so its energy may include a change of the face itself."]}, "run_times": ["a search for a fragment's poses with the learned potential PET-MAD (90 atoms): 139 s on 16 vCPUs (AMD EPYC).", "a search for a step's saddles with the learned potential PET-MAD (90 atoms): 360 s on 16 vCPUs (AMD EPYC).", "rev-vdW-DF2 search for a saddle and its ends in our DFT code, with the learned potential PET-MAD choosing the steps, 2 runs (90 atoms): 972 to 1,373 s each on 16 vCPUs (AMD EPYC).", "rev-vdW-DF2 relaxation of a slab in our DFT code (88 atoms): 45 s on 16 vCPUs (AMD EPYC).", "rev-vdW-DF2 single point on a slab in our DFT code, with a search for lower electronic states, 3 runs (88 to 90 atoms): 23 to 332 s each on 16 vCPUs (AMD EPYC).", "r²SCAN+rVV10 single point on a slab in our DFT code, with a search for lower electronic states, 2 runs (88 to 90 atoms): 96 to 193 s each on 16 vCPUs (AMD EPYC).", "optB88-vdW single point on a slab in our DFT code, with a search for lower electronic states, 2 runs (88 to 90 atoms): 29 to 63 s each on 16 vCPUs (AMD EPYC, Intel Xeon).", "RPBE single point on a slab in our DFT code, with a search for lower electronic states, 2 runs (88 to 90 atoms): 28 to 48 s each on 16 vCPUs (AMD EPYC).", "searches for saddles and their ends with a learned potential, and not DFT (90 atoms): 30 s on one shared H100.", "rev-vdW-DF2 force constants of an adsorbate by finite differences in our DFT code (90 atoms): 421 s on 16 vCPUs (AMD EPYC)."]}